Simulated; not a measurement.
{"reaction": "YCp2I → YCp2 + I", "what": "Loss of I from bis(cyclopentadienyl)iodoyttrium as a radical, in the gas", "ligands": {"Cp": "cyclopentadienyl"}, "about": "Each species is calculated as one uncharged molecule in vacuum, in its lowest form found, whatever its form in a real solid, liquid or vapour. Molecules are chosen to fill series, and some have never been made.", "series": ["Loss of I from MCp2I as a radical, in the gas", "Loss of X from YCp2X as a radical, in the gas", "Loss of I from YIZ2 as a radical, in the gas"], "method": {"program": "The DFT code, in Gaussian basis sets, with all electrons and scalar relativity (X2C).", "structures": "Shapes, conformers and spins were searched with the learned potential OrbMol-v2. The lowest few of each spin were then relaxed in PBE0-D3(BJ), which also gave the harmonic vibrations. That used x2c-TZVPPall on C and H, and the energies' basis on other atoms.", "energies": "Single points on those structures, each with a search for lower electronic states, in x2c-TZVPPall (quadruple zeta from K on) with added diffuse functions, and with no counterpoise correction. Open shells are unrestricted, and so is a singlet where that lowers it. Each species has the spin that is lowest in ωB97M-V, which is the main method. ωB97M(2) is a double hybrid. Its second-order term can fail badly for a partly filled d shell, above all in the first row.", "CCSD(T)": "On restricted Hartree–Fock orbitals, in x2c-TZVPPall, plus MP2's change on going to x2c-QZVPPall with added diffuse functions. Hf to Hg instead have cc-pwCVTZ-PP and cc-pwCVQZ-PP, with core potentials. The valence is correlated, with any shells just under it, and the rest is frozen. It isn't extrapolated to a complete basis.", "thermal_terms": "An ideal gas at 1 bar, of rigid rotors with PBE0-D3(BJ)'s unscaled harmonic vibrations. The entropy of modes under about 100 cm⁻¹ is damped by Grimme's formula. Only one conformer counts, so entropies and free energies of floppy molecules are rough. All the methods share these terms, and the spin–orbit shift.", "charges_and_bond_orders": "Intrinsic charges and spin populations come from the DFT code's own form of intrinsic atomic orbitals, and bond orders are Wiberg–Mayer indices in similar orbitals.", "spin_orbit_coupling": "Its shift is that of self-consistent two-component PBE0, in a triple-zeta basis with spin–orbit core potentials on heavy atoms. A light degenerate radical has its first-order lowering instead, and a free F, Cl or Br atom has its hydride's shift plus that lowering (an atom's from the DFT code's built-in PBE atom)."}, "check_against_measurements": "This reaction counts as unchecked, as the check had too few cases like it. On 30 measured transition metals' bond enthalpies (nearly all to F, Cl or methyl, and none of them to Zr or Hf), ωB97M-V is off by a mean of 18 kJ/mol (4.8%), and passes the marks that were set beforehand.", "check_of_the_search": "Of 139 random reactions that were searched again, with 2.5 times the effort and other random starts, 0 of 263 species and 2 of 32 saddles came out over 4 kJ/mol lower. The largest fall in a barrier was 41 kJ/mol (13%). The reaction enthalpies moved by a mean of 0.1 kJ/mol (0.04%). That leaves out 1 whose repeat hadn't ended.", "doubts": ["Some of these results are doubtful; see the notes after them."], "products_less_reactants": {"enthalpy_at_298_K_kJ_per_mol": {"ωB97M-V": 399.5, "PBE0-D3(BJ)": 398.3, "r²SCAN-D4": 395.8, "ωB97M(2)": 401.1, "CCSD(T)": 406.5}, "agreement": "The 5 values agree on its sign. They span 11 kJ/mol, or 3% of ωB97M-V's.", "its_parts_kJ_per_mol": {"ωB97M-V electronic energy": 434.1, "spin–orbit shift": -32.0, "PBE0-D3(BJ) zero-point energy": -3.2, "heating to 298 K": 0.7}, "PBE0-D3(BJ)_entropy_at_298_K_J_per_mol_K": 133, "ωB97M-V_Gibbs_energy_at_1_bar_kJ_per_mol": {"298 K": 360, "500 K": 332, "700 K": 303}, "D3(BJ)_dispersion's_part_of_PBE0's_value_kJ_per_mol": 13.9}, "the_broken_bond_in_PBE0-D3(BJ)": {"ligand": "I", "distances_Å": {"Y–I": 2.894}, "bond_order": 0.87, "relaxed_force_constant_N_per_m": 104, "ligand's_intrinsic_charge_e": -0.45, "ligand's_Bader_charge_e": -0.73, "electronic_energy_to_part_the_unrelaxed_fragments_kJ_per_mol": 433, "their_relaxation_afterwards_kJ_per_mol": {"the rest": -1, "the ligand": 0}}, "ceilings_on_the_rate": {"method": "A rough ceiling, as no path was searched: the equilibrium constant, times the rate at which the two products would rejoin if every collision of hard spheres 5 Å across did so, and at most kT/h. A barrier to rejoining, a change of spin or the need to line up makes the real rate lower, perhaps by powers of ten. It's the forward rate alone, in the high-pressure limit, so a small molecule at a reactor's pressure can be far slower, and a surface far faster. The rates aren't checked against measurements, and an error of 10 kJ/mol changes one 8-fold at 300 °C. The methods share their entropies, whose error can be tenfold too, and isn't in the spread.", "200 °C": {"log10_of_the_rate_per_s": {"ωB97M-V": -27.4, "PBE0-D3(BJ)": -27.3, "r²SCAN-D4": -27.0, "ωB97M(2)": -27.6, "CCSD(T)": -28.2}, "spread_across_methods_in_powers_of_ten": 1.2, "in_ωB97M-V": {"set_by": "the products' parting", "ΔH_kJ_per_mol": 399, "log10_of_the_prefactor_of_exp(−ΔH/RT)_per_s": 16.7}}, "300 °C": {"log10_of_the_rate_per_s": {"ωB97M-V": -19.7, "PBE0-D3(BJ)": -19.6, "r²SCAN-D4": -19.3, "ωB97M(2)": -19.8, "CCSD(T)": -20.3}, "spread_across_methods_in_powers_of_ten": 1.0, "in_ωB97M-V": {"set_by": "the products' parting", "ΔH_kJ_per_mol": 399, "log10_of_the_prefactor_of_exp(−ΔH/RT)_per_s": 16.7}}, "400 °C": {"log10_of_the_rate_per_s": {"ωB97M-V": -14.3, "PBE0-D3(BJ)": -14.2, "r²SCAN-D4": -14.0, "ωB97M(2)": -14.4, "CCSD(T)": -14.8}, "spread_across_methods_in_powers_of_ten": 0.8, "in_ωB97M-V": {"set_by": "the products' parting", "ΔH_kJ_per_mol": 399, "log10_of_the_prefactor_of_exp(−ΔH/RT)_per_s": 16.7}}}, "species": [{"species": "YCp2I", "name": "bis(cyclopentadienyl)iodoyttrium", "formula": "C10H10IY", "spin": "singlet", "starts_relaxed": {"by the learned potential": 32, "by DFT, until clearly higher": 2}, "in_PBE0-D3(BJ)": {"bonds_to_the_centre": [{"ligand": "Cp", "count": 2, "binds": "by 5 of its 5 possible donor atoms", "distances_Å": {"Y–C": [2.601, 2.604, 2.608, 2.61, 2.613]}, "sum_of_those_bonds'_orders": 1.1, "ligand's_intrinsic_charge_e": -0.36}, {"ligand": "I", "count": 1, "distances_Å": {"Y–I": 2.894}, "bond_order": 0.87, "relaxed_force_constant_N_per_m": 104, "ligand's_intrinsic_charge_e": -0.45}], "angles_degrees": {"Cp–Y–Cp": [133], "Cp–Y–I": [113, 114]}, "centre's_charge_e": {"intrinsic": 1.17, "Bader": 1.94}, "dipole_moment_D": 4.27, "highest_filled_level_eV": -6.4, "orbital_gap_eV": 4.64, "zero_point_energy_kJ_per_mol": 442.2, "entropy_at_298_K_J_per_mol_K": 473, "strongest_harmonic_infrared_bands_[cm⁻¹,km/mol]": [[170, 18], [328, 43], [804, 345], [809, 75], [1040, 62]], "atoms_Å": "Y 0.000 0.000 0.000; C -0.240 -2.455 0.837; C 1.106 -2.104 1.074; C 1.126 -1.105 2.068; C -0.209 -0.851 2.459; C -1.051 -1.683 1.700; H -0.586 -3.206 0.142; H 1.968 -2.529 0.582; H 2.010 -0.641 2.483; H -0.533 -0.136 3.201; H -2.129 -1.711 1.758; C 1.830 1.471 -1.139; C 2.313 0.146 -1.185; C 1.480 -0.589 -2.053; C 0.487 0.286 -2.547; C 0.705 1.559 -1.985; H 2.260 2.285 -0.571; H 3.176 -0.234 -0.659; H 1.598 -1.631 -2.314; H -0.300 0.030 -3.242; H 0.102 2.438 -2.154; I -2.352 1.666 0.263"}}, {"species": "YCp2", "name": "bis(cyclopentadienyl)yttrium", "formula": "C10H10Y", "spin": "doublet", "⟨S²⟩_in_ωB97M-V": 0.751, "starts_relaxed": {"by the learned potential": 32, "by DFT, until clearly higher": 3}, "in_PBE0-D3(BJ)": {"bonds_to_the_centre": [{"ligand": "Cp", "count": 2, "binds": "by 5 of its 5 possible donor atoms", "distances_Å": {"Y–C": [2.611, 2.612, 2.614, 2.622, 2.627]}, "sum_of_those_bonds'_orders": 1.11, "ligand's_intrinsic_charge_e": -0.4}], "angles_degrees": {"Cp–Y–Cp": [136]}, "centre's_charge_e": {"intrinsic": 0.79, "Bader": 1.38}, "centre's_intrinsic_spin_population": 0.97, "dipole_moment_D": 0.14, "highest_filled_level_eV": -3.43, "orbital_gap_eV": 1.95, "zero_point_energy_kJ_per_mol": 439.0, "entropy_at_298_K_J_per_mol_K": 425, "strongest_harmonic_infrared_bands_[cm⁻¹,km/mol]": [[788, 168], [795, 180], [851, 52], [1038, 49], [3229, 101]], "atoms_Å": "Y 0.000 0.000 0.000; C 0.299 0.209 -2.585; C 0.656 -1.117 -2.268; C 1.850 -1.074 -1.516; C 2.226 0.276 -1.367; C 1.263 1.071 -2.023; H -0.562 0.514 -3.163; H 0.127 -2.008 -2.573; H 2.388 -1.929 -1.133; H 3.102 0.641 -0.851; H 1.276 2.148 -2.100; C -2.515 0.608 -0.362; C -2.476 -0.087 0.864; C -1.775 0.711 1.792; C -1.385 1.902 1.142; C -1.846 1.837 -0.189; H -2.990 0.266 -1.269; H -2.919 -1.052 1.060; H -1.582 0.462 2.825; H -0.852 2.728 1.589; H -1.716 2.599 -0.943"}}, {"species": "I", "name": "iodine atom", "formula": "I", "smiles": "[I]", "spin": "doublet", "⟨S²⟩_in_ωB97M-V": 0.753}], "notes_on_the_results": {"doubts": ["The DFT code warned of YCp2 in CCSD(T) (large singles), so that method's value is less sure."]}, "run_times": ["search over shapes, conformers and spins, with the learned potential OrbMol-v2, 2 runs (21 to 22 atoms): 103 to 173 s each on 4 vCPUs (AMD EPYC).", "PBE0-D3(BJ) relaxations and vibrations, in the DFT code (22 atoms): 381 s on 16 vCPUs (AMD EPYC).", "single points in four functionals, with PBE0's charges and bond orders, in the DFT code (22 atoms): 186 s on 16 vCPUs (AMD EPYC).", "PBE0-D3(BJ) relaxations and vibrations, in the DFT code (21 atoms): 814 s on 8 vCPUs (AMD EPYC).", "single points in four functionals, with PBE0's charges and bond orders, in the DFT code (21 atoms): 491 s on 8 vCPUs (AMD EPYC).", "PBE0-D3(BJ) relaxations and vibrations, in the DFT code (1 atoms): 6 s on 4 vCPUs (AMD EPYC).", "single points in four functionals, with PBE0's charges and bond orders, in the DFT code (1 atoms): 7 s on 4 vCPUs (AMD EPYC).", "PBE0 single points without and with spin–orbit coupling, in the DFT code, 2 runs (21 to 22 atoms): 93 to 301 s each on 8 vCPUs (AMD EPYC, Intel Xeon).", "CCSD(T) in a triple-zeta basis, and MP2 in a quadruple-zeta one, in the DFT code, 2 runs (21 to 22 atoms): 42 to 146 s each on one H200.", "PBE0 single points without and with spin–orbit coupling, in the DFT code (1 atoms): 4 s on 4 vCPUs (AMD EPYC).", "CCSD(T) in a triple-zeta basis, and MP2 in a quadruple-zeta one, in the DFT code (1 atoms): 5 s on 4 vCPUs (AMD EPYC).", "PBE0-D3(BJ) single points of the two unrelaxed fragments, in the DFT code (21 atoms): 45 s on 8 vCPUs (Intel Xeon)."]}